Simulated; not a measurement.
{"formula": "C24H20N2O10Pb2", "space_group": "P-1", "property": "electric field gradients and quadrupole couplings", "method": {"name": "r²SCAN+rVV10", "program": "dft", "known_error": "In our tests on 74 crystals, 83 quadrupole couplings of various elements lay typically 10% from the measured ones, and within 25% four times in five, though small ones can be far off."}, "notes": ["The gradients are for atoms at rest. Vzz is the tensor's principal value of largest size. A coupling is the size of eQVzz/h, for the isotope's tabulated quadrupole moment Q (Stone, IAEA, INDC(NDS)-0833, 2021). A site's number counts its element's sites in the structure's order.", "Spin–orbit coupling is left out, which can move the gradients at and beside Pb. In our tests it moved some heavy elements' by next to nothing, and Bi's in Bi₂Se₃ by over half.", "We haven't compared a gradient at Pb with measurement, so the known error doesn't cover it.", "Our tests had no ²H, and no ¹⁴N in a molecule. Where water or a CH₃, NH₃ or NH₄ group turns, a measured coupling is an average, and can be far smaller.", "The remaining notes are on the crystal's structure and ground state.", "The gap in r²SCAN+rVV10 is typically 20 to 30% too narrow, by our tests.", "With spin–orbit coupling a gap in r²SCAN+rVV10 is usually too narrow, so it needn't be nearer the real one than the gap without."], "caution": "Some of these results are doubtful; see the notes after them.", "values": {"sites": {"N": {"Vzz_1e21_V_per_m2": -9.29, "asymmetry": 0.19, "Vzz_axis": "at 60° to its shortest bond (to C)", "isotope": "14N", "quadrupole_coupling_size_MHz": 4.59, "highest_NQR_line_MHz": 3.66}, "H1": {"Vzz_1e21_V_per_m2": 2.79, "asymmetry": 0.05, "isotope": "2H", "quadrupole_coupling_size_MHz": 0.193, "highest_NQR_line_MHz": 0.147}, "H2": {"Vzz_1e21_V_per_m2": 2.85, "asymmetry": 0.08, "isotope": "2H", "quadrupole_coupling_size_MHz": 0.197, "highest_NQR_line_MHz": 0.152}, "H3": {"Vzz_1e21_V_per_m2": 2.82, "asymmetry": 0.05, "isotope": "2H", "quadrupole_coupling_size_MHz": 0.195, "highest_NQR_line_MHz": 0.149}, "H4": {"Vzz_1e21_V_per_m2": 2.78, "asymmetry": 0.03, "isotope": "2H", "quadrupole_coupling_size_MHz": 0.192, "highest_NQR_line_MHz": 0.145}, "H5": {"Vzz_1e21_V_per_m2": 2.73, "asymmetry": 0.03, "isotope": "2H", "quadrupole_coupling_size_MHz": 0.188, "highest_NQR_line_MHz": 0.143}, "H6": {"Vzz_1e21_V_per_m2": 2.71, "asymmetry": 0.04, "isotope": "2H", "quadrupole_coupling_size_MHz": 0.187, "highest_NQR_line_MHz": 0.142}, "H7": {"Vzz_1e21_V_per_m2": 3.64, "asymmetry": 0.11, "isotope": "2H", "quadrupole_coupling_size_MHz": 0.251, "highest_NQR_line_MHz": 0.195}, "H8": {"Vzz_1e21_V_per_m2": 2.73, "asymmetry": 0.04, "isotope": "2H", "quadrupole_coupling_size_MHz": 0.188, "highest_NQR_line_MHz": 0.143}, "H9": {"Vzz_1e21_V_per_m2": 2.79, "asymmetry": 0.06, "isotope": "2H", "quadrupole_coupling_size_MHz": 0.193, "highest_NQR_line_MHz": 0.147}, "H10": {"Vzz_1e21_V_per_m2": 3.85, "asymmetry": 0.11, "isotope": "2H", "quadrupole_coupling_size_MHz": 0.266, "highest_NQR_line_MHz": 0.207}, "Pb": {"Vzz_1e21_V_per_m2": -24.1, "asymmetry": 0.74}, "C1": {"Vzz_1e21_V_per_m2": 1.66, "asymmetry": 0.64}, "C2": {"Vzz_1e21_V_per_m2": 1.43, "asymmetry": 0.9}, "C3": {"Vzz_1e21_V_per_m2": 3.73, "asymmetry": 0.29}, "C4": {"Vzz_1e21_V_per_m2": 3.15, "asymmetry": 0.39}, "C5": {"Vzz_1e21_V_per_m2": 3.16, "asymmetry": 0.09}, "C6": {"Vzz_1e21_V_per_m2": 3.7, "asymmetry": 0.48}, "C7": {"Vzz_1e21_V_per_m2": 3.15, "asymmetry": 0.46}, "C8": {"Vzz_1e21_V_per_m2": 0.94, "asymmetry": 0.68}, "C9": {"Vzz_1e21_V_per_m2": 0.89, "asymmetry": 0.15}, "C10": {"Vzz_1e21_V_per_m2": 2.32, "asymmetry": 0.55}, "C11": {"Vzz_1e21_V_per_m2": 2.85, "asymmetry": 0.11}, "C12": {"Vzz_1e21_V_per_m2": 2.96, "asymmetry": 0.1}, "O1": {"Vzz_1e21_V_per_m2": -12.0, "asymmetry": 0.58, "isotope": "17O", "quadrupole_coupling_size_MHz": 7.41, "highest_NQR_line_MHz": 2.1}, "O2": {"Vzz_1e21_V_per_m2": 9.71, "asymmetry": 0.59, "isotope": "17O", "quadrupole_coupling_size_MHz": 6.01, "highest_NQR_line_MHz": 1.7}, "O3": {"Vzz_1e21_V_per_m2": -12.0, "asymmetry": 0.57, "isotope": "17O", "quadrupole_coupling_size_MHz": 7.4, "highest_NQR_line_MHz": 2.1}, "O4": {"Vzz_1e21_V_per_m2": -12.2, "asymmetry": 0.46, "isotope": "17O", "quadrupole_coupling_size_MHz": 7.55, "highest_NQR_line_MHz": 2.18}, "O5": {"Vzz_1e21_V_per_m2": -13.9, "asymmetry": 0.79, "isotope": "17O", "quadrupole_coupling_size_MHz": 8.63, "highest_NQR_line_MHz": 2.36}}}, "structure": {"cell": {"a": 7.159, "b": 8.934, "c": 9.684, "alpha": 77.67, "beta": 71.75, "gamma": 85.48}, "sites": [["N", "2i", 0.2191, 0.4541, 0.055], ["H", "2i", 0.0694, 0.1078, 0.0777], ["H", "2i", 0.1942, 0.5114, 0.4304], ["H", "2i", 0.248, 0.8182, 0.0797], ["H", "2i", 0.2654, 0.2161, 0.9425], ["H", "2i", 0.317, 0.7439, 0.9145], ["H", "2i", 0.2919, 0.1206, 0.1152], ["H", "2i", 0.28, 0.8303, 0.3252], ["H", "2i", 0.4453, 0.6833, 0.0441], ["H", "2i", 0.4825, 0.5291, 0.7529], ["H", "2i", 0.5064, 0.8538, 0.2976], ["Pb", "2i", 0.2528, 0.1152, 0.4638], ["C", "2i", 0.0102, 0.4065, 0.7788], ["C", "2i", 0.0603, 0.6731, 0.7614], ["C", "2i", 0.0697, 0.2694, 0.7071], ["C", "2i", 0.1146, 0.327, 0.1209], ["C", "2i", 0.129, 0.5357, 0.7159], ["C", "2i", 0.1553, 0.8209, 0.6735], ["C", "2i", 0.1645, 0.5836, 0.107], ["C", "2i", 0.189, 0.185, 0.0607], ["C", "2i", 0.2994, 0.7161, 0.0334], ["C", "2i", 0.3198, 0.523, 0.6021], ["C", "2i", 0.3284, 0.5047, 0.4608], ["C", "2i", 0.4918, 0.518, 0.6414], ["O", "2i", 0.0338, 0.7566, 0.3701], ["O", "2i", 0.0416, 0.9165, 0.6175], ["O", "2i", 0.225, 0.1949, 0.7116], ["O", "2i", 0.3299, 0.8518, 0.6511], ["O", "2i", 0.3801, 0.9063, 0.3074]], "relaxed_in": "r²SCAN+rVV10", "starting_structure": "a measured one from the Crystallography Open Database"}, "ground_state": {"method": "r²SCAN+rVV10", "program": "dft", "energy_above_hull_meV_per_atom": 161, "magnetic_order": "none"}, "notes_on_the_results": {"notes": ["By Löwdin's projections, N's p orbital along the axis of Vzz holds 1.61 electrons, and the two across it 1.15 each on average. These counts move charge from anions to cations, so they compare only between sites with like neighbours, and to about 0.03 electron. In our tests such counts followed large changes of a gradient, but not always those of about 10%.", "Where the asymmetry is near 1, Vzz's sign and axis say little.", "The remaining notes are on the crystal's structure and ground state.", "Its volume ends 5% smaller than in the measured structure from which it began. The calculation leaves out thermal and zero-point expansion."]}, "run_times": {"this_property": ["r²SCAN+rVV10 single point with electric field gradients (58 atoms, 84 k-points): 37 s on 16 vCPUs (AMD EPYC).", "r²SCAN+rVV10 single point (58 atoms, 84 k-points): 60 s on 16 vCPUs (AMD EPYC).", "Together these used 26 vCPU-minutes."]}}